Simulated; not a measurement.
{"formula": "Sm3GaC", "space_group": "Pm-3m", "property": "orbital make-up of the electronic states", "method": {"name": "r²SCAN, with Löwdin's projections of the states", "program": "our DFT code", "known_error": "In our tests on 61 crystals, our DFT code and VASP agreed within 0.05 eV on a centre and 1 point on a share nine times in ten, but another choice of orbitals often changes a share by 10 to 60% of itself, and typically moves a centre by 0.1 eV, or by 0.3 for an early metal's d and 0.7 for a metal's p."}, "notes": ["Our DFT code projects the states on free atoms' orbitals, made orthogonal by Löwdin's method, and our own script averages over energy, so counts and shares are approximate.", "A shell's centre is the mean energy of the middle 80% of its filled states, over all its element's atoms, and its marks are the means around their 10% and 90% points. Its count includes its share of the bonds, so a formally empty shell has one too.", "Energies are from the Fermi level, and states are counted down to −17 eV. A shell may have gaps between its marks, so its centre is a mean and needn't be a level. Weight in a distant band can pull a mark far out, and the centre too.", "Densities of states are of both spins, and are converged to about 5%, except beside narrow peaks and in dips. Those at the Fermi level are averaged over about 0.1 eV, so beside a steep edge they take in its tail.", "The rest of the states lies in shells that aren't named, such as most elements' outer s, or in no orbital, as between the atoms. Most metals' empty p shells aren't projected on, so their neighbours' counts and shares take in part of that weight.", "The d shell of Sm is wide enough to take in part of the neighbours' states, so its weight in the filled states and at the Fermi level can be too high.", "The remaining notes are on the crystal's structure and ground state.", "Sm is calculated as trivalent, with its 4f electrons held in the core, so their moment and levels are left out. Its PAW file is pslibrary's, regenerated with an added f projector that was set by agreement with VASP."], "values": {"filled_shells": {"Sm 5d": {"electrons_per_atom": 1.9, "centre_eV": null, "lower_mark_eV": null, "upper_mark_eV": -0.4}, "Ga 4s": {"electrons_per_atom": 1.3, "centre_eV": -5.38, "lower_mark_eV": -5.8, "upper_mark_eV": -4.6}, "Ga 4p": {"electrons_per_atom": 2.6, "centre_eV": -0.88, "lower_mark_eV": -2.1, "upper_mark_eV": -0.3}, "C 2p": {"electrons_per_atom": 3.2, "centre_eV": -1.84, "lower_mark_eV": -3.1, "upper_mark_eV": -0.7}}, "states_at_the_fermi_level_per_eV_per_atom": 0.25, "mean_states_per_eV_per_atom_in_ranges_from_the_fermi_level": {"−1.5 to 0 eV": 0.99, "−0.3 to 0 eV": 0.31, "0 to 0.3 eV": 0.29, "0 to 1.5 eV": 0.41}, "shares_at_the_fermi_level_percent": {"Sm 5d": 49, "C 2p": 26, "Ga 4p": 19, "the rest": 5}, "states_at_the_fermi_level_per_eV_per_atom_of_its_element": {"Sm 5d": 0.21, "Ga 4s": 0.003, "Ga 4p": 0.25, "C 2p": 0.33}}, "structure": {"cell": {"a": 4.982}, "sites": [["Sm", "3c", 0, 0.5, 0.5], ["Ga", "1a", 0, 0, 0], ["C", "1b", 0.5, 0.5, 0.5]], "relaxed_in": "r²SCAN", "starting_structure": "a calculated one from the Materials Project"}, "ground_state": {"method": "r²SCAN", "program": "our DFT code", "energy_above_hull_meV_per_atom": 17, "magnetic_order_without_4f_moments": "none"}, "notes_on_the_results": {"notes": ["Part of Sm 5d lies far down, among the s bands, which pull its lower mark down to −6.2 eV, and can pull its centre too, which comes out at −1.66 eV, so neither is given as a value.", "Within 1.5 eV of the Fermi level the density of states, per eV and atom and averaged over about 0.1 eV, is highest (1.46) at −0.45 eV. It stays above half of that from −1.33 to −0.28 eV. Within 1.5 eV of the Fermi level it is lowest (0.20) at −0.05 eV."]}, "run_times": {"this_property": ["Our DFT code, r²SCAN single point with density of states (5 atoms, 7×7×7 k-mesh, 13×13×13 k-mesh for the density of states): 13 s on 4 vCPUs (AMD EPYC)."]}}